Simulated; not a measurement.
{"formula": "Cs2LiAlSb2", "space_group": "Ibam", "property": "relaxed structure and formation energy", "method": {"name": "r²SCAN+rVV10", "program": "dft"}, "notes": ["A learned potential took the relaxation's first steps, and DFT finished it. No distortion of lower symmetry was looked for, except any that an order of spins or orbitals brings, so the crystal may be unstable against one.", "The values with spin–orbit coupling rest on a further run, with no atom moved. All the others leave it out.", "The hull is built from a list of measured and predicted phases of these elements, in the same method. Most of those were relaxed by a learned potential and then loosely by DFT, which in a few left the potential's cell as it was.", "The formation energy is relative to bcc Cs, bcc Li, fcc Al and rhombohedral Sb.", "Our list of phases has no other structure of this formula, so none was compared.", "The gap in r²SCAN+rVV10 is typically 20 to 30% too narrow, by our tests.", "With spin–orbit coupling a gap in r²SCAN+rVV10 is usually too narrow, so it needn't be nearer the real one than the gap without."], "structure": {"cell": {"a": 6.941, "b": 17.144, "c": 6.878}, "sites": [["Cs", "8j", 0.2301, 0.1743, 0], ["Li", "4a", 0, 0, 0.25], ["Al", "4b", 0.5, 0, 0.25], ["Sb", "8j", 0.2242, 0.4152, 0]], "relaxed_in": "r²SCAN+rVV10", "before_relaxation": {"source": "a calculated one from the Open Quantum Materials Database", "space_group": "Ibam", "cell": {"a": 7.015, "b": 17.551, "c": 6.966}, "sites": [["Cs", "8j", 0.2328, 0.169, 0], ["Li", "4a", 0, 0, 0.25], ["Al", "4b", 0.5, 0, 0.25], ["Sb", "8j", 0.2244, 0.4169, 0]]}}, "values": {"formation_energy_eV_per_atom": -0.672, "energy_above_hull_meV_per_atom": 0, "cohesive_energy_eV_per_atom": 2.76, "band_gap_eV": 1.33, "gap_is_direct": false, "least_direct_gap_eV": 1.4, "density_g_per_cm3": 4.41, "volume_Å3_per_atom": 34.1, "magnetic_order": "none", "formation_energy_with_spin_orbit_eV_per_atom": -0.672, "band_gap_with_spin_orbit_eV": 1.15, "least_direct_gap_with_spin_orbit_eV": 1.23, "dimensions_of_bonding": 3, "is_polar": false, "nearest_neighbours_Å": {"Al–Sb": 2.74, "Li–Sb": 2.96, "Cs–Sb": 3.76}, "neighbours": {"Cs": "6 Sb at 3.76 to 4.45 Å, 2 Li at 3.80 Å, 2 Al at 3.92 Å and 6 Cs (2 at 4.32, 2 at 4.33 and 2 at 4.69 Å)", "Li": "4 Sb at 2.96 Å, 2 Li at 3.44 Å, 2 Al at 3.47 Å and 4 Cs at 3.80 Å", "Al": "4 Sb at 2.74 Å, 2 Al at 3.44 Å, 2 Li at 3.47 Å and 4 Cs at 3.92 Å", "Sb": "2 Al at 2.74 Å, 2 Li at 2.96 Å and 5 Cs at 3.76 to 4.13 Å [1 more Cs at 4.45 Å]"}, "lowest_mixture_of_other_formulas": [{"formula": "Cs3Al2Sb3", "space_group": "P2_1/m", "share_of_atoms": 0.593, "formation_energy_eV_per_atom": -0.575, "structure_is_by_analogy": true}, {"formula": "Li3Sb", "space_group": "P6_3/mmc", "share_of_atoms": 0.222, "formation_energy_eV_per_atom": -0.729, "structure_is_from": "the Materials Project"}, {"formula": "Cs6AlSb3", "space_group": "P2_1/m", "share_of_atoms": 0.185, "formation_energy_eV_per_atom": -0.636}], "energy_above_that_mixture_meV_per_atom": -51}, "notes_on_the_results": {"notes": ["The relaxed crystal is itself among the listed phases, one from OQMD.", "No moments survive from a start with parallel spins.", "The band gap is indirect, from the zone-boundary point k = (0, 1, 0) to Γ. The least direct gap lies at Γ. Here k is in the reciprocal axes of the conventional cell."], "on_the_method": {"known_error": "On compounds with a large volume per atom in our tests, it missed measured formation enthalpies by 0.06 eV per atom and volumes by 1.7% on average. Its competing phases and elements may have used any of our builds. Put on one zero, their energies agreed within 0.13 meV per atom in nine of ten, but about one magnetic run in fifty ended in another state."}}, "run_times": {"relaxation_and_ground_state": ["The learned potential PET-MAD, first guess at the structure, which DFT may not use (12 atoms): 13 s on 4 vCPUs (Intel Xeon).", "r²SCAN+rVV10 single point, 3 runs (12 atoms): from 11 s (16 k-points) to 20 s (120 k-points) on 4 vCPUs (Intel Xeon), summing to 51 s.", "r²SCAN+rVV10 relaxation (12 atoms, 24 k-points, 6 steps): 19 s on 4 vCPUs (Intel Xeon).", "r²SCAN+rVV10 single point with band energies (12 atoms, 24 k-points, bands at 45 k-points): 9 s on 16 vCPUs (Intel Xeon).", "r²SCAN+rVV10 single point with band energies (12 atoms, 24 k-points, bands at 8 k-points): 14 s on 4 vCPUs (Intel Xeon).", "r²SCAN+rVV10+SOC single point with band energies, 2 runs (12 atoms, 16 k-points): 5 s (bands at 10 k-points) and 7 s (with a search for the band edges over many further k-points) on 16 vCPUs (AMD EPYC).", "Together these used 12 vCPU-minutes."]}}